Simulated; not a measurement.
{"formula": "TbOs2Si2", "space_group": "I4/mmm", "property": "core-level shift in X-ray photoemission", "of": {"line": "Si 2p", "reference": "silicon, in space group 227"}, "method": {"name": "r²SCAN without spin–orbit coupling, with a core electron lifted to the Fermi level on one atom in a supercell of 40 atoms, and the valence electrons relaxed (ΔSCF). Our own script subtracts the reference crystal's result", "program": "VASP 6.6.1, with our DFT code and pydefect 0.10.1 for a charged supercell's images", "known_error": "In our tests on 43 lines of metals it missed the measured shifts by 0.3 eV on average, and Pd's and Pt's in intermetallics were about 0.6 too high."}, "notes": ["The reference is counted from its valence band's top, so the shift is higher than it would be from its Fermi level, by up to its gap. The reference's hole is corrected for its periodic images, and that is subtracted with it.", "A positive shift is a higher binding energy than the reference's. The initial-state part is from the level's depth in the ground state, and the screening part is positive where the hole is screened less well than in the reference. Satellites, vibrations and surfaces are left out.", "The level's depth is from the crystal's own cell, and the screening part from two runs of the supercell with the same settings, with the hole and without. There the hole's atom is a species of its own, and the others may have softer PAW files.", "The reference was calculated at its measured structure.", "The remaining notes are on the crystal's structure and ground state.", "Tb is calculated as trivalent, with its 4f electrons held in the core, so their moment and levels are left out. Its PAW file is pslibrary's, regenerated with an added f projector that was set by agreement with VASP.", "The ground state's values with spin–orbit coupling are our DFT code's without it, plus the changes that VASP finds in r²SCAN, since our DFT code can't add it with our PAW files that hold 4f electrons in the core."], "structure": {"cell": {"a": 4.166, "c": 9.625}, "sites": [["Tb", "2a", 0, 0, 0], ["Os", "4d", 0, 0.5, 0.25], ["Si", "4e", 0, 0, 0.3701]], "relaxed_in": "r²SCAN", "starting_structure": "a measured one from the Crystallography Open Database"}, "values": {"binding_energy_from_the_fermi_level_eV": 98.49, "binding_energy_shift_eV": -0.3, "initial_state_part_eV": -0.19, "screening_part_eV": -0.11, "counted_from": "the Fermi level", "reference_counted_from": "the valence band's top"}, "ground_state": {"method": "r²SCAN", "program": "our DFT code", "energy_above_hull_meV_per_atom": 0, "magnetic_order_without_4f_moments": "none"}, "run_times": {"this_property": ["Our DFT code, r²SCAN DFPT permittivity and Born charges with their ground state (2 atoms, 9×9×9 k-mesh, further k-points of its own for the field's response): 3 s on 4 vCPUs (AMD EPYC).", "pydefect, image-charge correction: 2 s on 4 vCPUs (AMD EPYC).", "Its runs, timed or not, include those on its reference."]}}